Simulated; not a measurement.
{"formula": "CuIn2S4", "space_group": "Fd-3m", "property": "plasma frequency and Fermi velocity", "method": {"name": "r²SCAN", "program": "The DFT code and BoltzTraP2 26.3.1", "known_error": "In our tests on 28 metals, its plasma frequencies missed the measured ones by 13% in the median and were mostly too high, most of all in the magnets Fe and FeSn, at 1.7 and 2.6 times the measured."}, "notes": ["BoltzTraP2 interpolated the bands from 73 irreducible k-points. The sums over the Fermi surface are at 300 K, without spin–orbit coupling. The plasma frequency is Drude's, unscreened. All electrons are taken to have one mean free path λ, which isn't calculated. Correlations that make electrons heavier are left out."], "structure": {"origin_choice": 2, "cell": {"a": 10.52}, "sites": [["Cu", "8a", 0.125, 0.125, 0.125], ["In", "16d", 0.5, 0.5, 0.5], ["S", "32e", 0.2512, 0.2512, 0.2512]], "relaxed_in": "r²SCAN", "starting_structure": "a calculated one from the Materials Project"}, "values": {"plasma_frequency_eV": 2.16, "rms_fermi_velocity_1e5_m_per_s": 2.55, "resistivity_times_mean_free_path_1e-16_ohm_m2": 28.1}, "ground_state": {"method": "r²SCAN", "program": "dft", "energy_above_hull_meV_per_atom": 66, "magnetic_order": "none"}, "notes_on_the_results": {"notes": ["On their own k-mesh, these sums have 0.57 states per eV and atom at the Fermi level."]}, "run_times": {"this_property": ["r²SCAN single point with band energies, 2 runs (14 atoms, 6×6×6 k-mesh): 21 s (bands at 20 k-points) and 24 s (bands at 35 k-points) on 4 vCPUs (Intel Xeon).", "r²SCAN single point with band energies, 3 runs (14 atoms, 6×6×6 k-mesh): from 8 s (bands at 73 k-points) to 22 s (bands at 320 k-points) on 16 vCPUs (AMD EPYC), summing to 48 s.", "BoltzTraP2, band interpolation and Boltzmann transport, 3 runs (14 atoms, 11 bands): from 3 s (35 irreducible k-points) to 4 s (73 irreducible k-points) on 4 vCPUs (AMD EPYC), summing to 11 s.", "Together these used 17 vCPU-minutes."]}}